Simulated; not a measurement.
{"formula": "RbPdF4", "space_group": "C2/c", "property": "a calculation that gave no result", "of": {"calculation": "magnetocrystalline anisotropy", "settings": {"functional": "r2SCAN", "self-consistent": false}}, "method": {"name": "magnetocrystalline anisotropy, for the crystal as relaxed in r²SCAN", "program": "dft"}, "notes": ["The remaining notes are on the crystal's structure and ground state.", "r²SCAN can choose the wrong magnetic order, or give one to a crystal that really has none."], "caution": "The crystal's structure or ground state is in some doubt; see the notes after the results.", "structure": {"cell": {"a": 13.933, "b": 5.624, "c": 5.376, "beta": 114.53}, "sites": [["Rb", "4e", 0, 0.2362, 0.25], ["Pd", "4c", 0.25, 0.25, 0], ["F", "8f", 0.1019, 0.3204, 0.8775], ["F", "8f", 0.2116, 0.0775, 0.6467]], "relaxed_in": "r²SCAN", "starting_structure": "a calculated one from the Alexandria database"}, "ground_state": {"method": "r²SCAN", "program": "dft", "energy_above_hull_meV_per_atom": 35, "magnetic_order": "antiferromagnetic"}, "notes_on_the_results": {"notes": ["The anisotropy is not settled, since second variation couldn't be solved, and self-consistent runs alone aren't made for an order of so low a symmetry. The finest k-mesh has 50 points, with a smearing of 0.05 eV.", "The remaining notes are on the crystal's structure and ground state.", "Without a U, the gap in r²SCAN of a compound with moments on an open d shell can be several times too narrow."]}, "run_times": {"this_calculation": ["r²SCAN single point with force-theorem magnetic anisotropy, stopped by an error (24 atoms, 50 k-points, spin-polarised): 93 s on 16 vCPUs (Intel Xeon).", "r²SCAN single point (24 atoms, 50 k-points, spin-polarised): 39 s on 16 vCPUs (Intel Xeon).", "pymatgen, Ewald sums of magnetic dipoles: 1 s on 4 vCPUs (AMD EPYC).", "Together these used 35 vCPU-minutes."]}}